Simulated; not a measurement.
{"formula": "NaMgAuTe2", "space_group": "P2/c", "property": "refractive index and optical absorption", "method": {"name": "r²SCAN+rVV10 by independent particles, moved to HSE06's gap, without excitons, local fields, phonons or spin–orbit coupling", "program": "dft", "known_error": "In our tests on 54 crystals with direct gaps over 1.2 eV, it missed the refractive index measured below the gap by 3% on average, while Abbe numbers were about a quarter too high, and absorption near the edge was often only half the measured."}, "notes": ["If p, d or f levels of Au and Te form a band edge, spin–orbit coupling mixes them, which can brighten a weak or forbidden transition, though not one that parity forbids, and can shrink the spread between polarisations.", "The onsets share the error of HSE06's gap. In our tests on 150 semiconductors to which it gave 1 to 4 eV, HSE06 missed the measured gap by 0.3 eV on average, and was up to about 1 eV too narrow in ionic ones.", "Coordinates of k are in the reciprocal axes of the conventional cell.", "The remaining notes are on the crystal's structure and ground state.", "The gap in r²SCAN+rVV10 is typically 20 to 30% too narrow, by our tests.", "With spin–orbit coupling a gap in r²SCAN+rVV10 is usually too narrow, so it needn't be nearer the real one than the gap without."], "caution": "Some of these results are doubtful; see the notes after them.", "values": {"refractive_index_at_long_wavelengths": 2.64, "electronic_permittivity": 6.95, "refractive_index_at_589_nm": 2.95, "refractive_index_at_589_nm_by_polarisation": {"nearly perpendicular to the ab plane": 2.72, "along b": 3.01, "at 4° from a": 3.1}, "birefringence_at_long_wavelengths": 0.293, "birefringence_at_589_nm": 0.376, "abbe_number": null, "onset_of_direct_absorption_at_1_per_μm_eV": 2.51, "onset_above_band_gap_eV": 0.68, "onset_of_direct_absorption_at_10_per_μm_eV": 3.01, "direct_absorption_at_589_nm_per_μm": 0.44, "efficiency_of_an_ideal_solar_cell_0.5_μm_thick_by_direct_absorption_percent": 12.7}, "structure": {"cell": {"a": 7.381, "b": 5.204, "c": 7.633, "beta": 101.44}, "sites": [["Na", "2e", 0, 0.3556, 0.25], ["Mg", "2f", 0.5, 0.9721, 0.25], ["Au", "2b", 0.5, 0.5, 0], ["Te", "4g", 0.2295, 0.1759, 0.9633]], "relaxed_in": "r²SCAN+rVV10", "starting_structure": "a calculated one from the Alexandria database"}, "ground_state": {"method": "r²SCAN+rVV10", "program": "dft", "energy_above_hull_meV_per_atom": 47, "magnetic_order": "none"}, "notes_on_the_results": {"notes": ["Every transition is moved up by 0.34 eV, which makes the least direct gap 2.01 eV, as in HSE06. The band gap in HSE06 is 1.83 eV, and without phonons nothing is absorbed between the two.", "The transition across r²SCAN+rVV10's least direct gap, at a point near k = (0.2, 0, 0), is weak: its Kane energy 2|p|²/m is 0.21 eV, as a mean over polarisations. The first transition at that point whose mean Kane energy is 1 eV or more lies 0.81 eV higher.", "Direct absorption that is under 1 per μm, but can still matter in a thick piece, begins at the least direct gap of 2.01 eV.", "Some polarisation reaches 1 per μm at 2.08 eV, and at 2.62 eV all of them do, a spread of 0.54 eV. The first polarisation lies along b and the last at 18° from c, 90° apart. In between, the strongest absorption falls back to 1.8 per μm, at 2.45 eV.", "Up to 9 eV, the mean ε₂, smoothed by 0.1 eV, has a peak of 14 at 4.1 eV.", "Light of 589 nm lies above the direct gap, so the index there is the real part of a complex one, which we haven't tested and which can change fast with the wavelength. The mean index rises by 0.3037 from 656 to 486 nm, for an Abbe number of 6.4, which doesn't count, since the crystal absorbs at or near those wavelengths.", "Sunlight (AM1.5G) offers 18.9 mA/cm² above the band gap of 1.83 eV, of which a film 500 nm thick on a mirror, with no reflection at its front, absorbs 9.2 by direct transitions. With only the radiative loss of a perfect absorber with that gap, a film's efficiency would be 12.7%.", "Spin–orbit coupling, which is left out, narrows the least direct gap by 0.13 eV, and may move the onsets by as much."]}, "run_times": {"this_property": ["HSE06 single point with band energies (10 atoms, 45 k-points, bands at 7 k-points): 30 s on 16 vCPUs (Intel Xeon).", "r²SCAN+rVV10 single point with independent-particle optics (10 atoms, 54 k-points, 122 bands, k·p interpolation between the k-points): 1.9 min on 4 vCPUs (Intel Xeon).", "r²SCAN+rVV10 single point with independent-particle optics (10 atoms, 54 k-points, 1 k-point for the optics, 19 empty bands): 43 s on 4 vCPUs (Intel Xeon).", "Together these used 18 vCPU-minutes."]}}